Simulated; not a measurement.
{"formula": "Nb3CSb", "space_group": "Cmcm", "property": "plasma frequency and Fermi velocity", "method": {"name": "r²SCAN", "program": "The DFT code and BoltzTraP2 26.3.1", "known_error": "In our tests on 28 metals, its plasma frequencies missed the measured ones by 13% in the median and were mostly too high, most of all in the magnets Fe and FeSn, at 1.7 and 2.6 times the measured."}, "notes": ["BoltzTraP2 interpolated the bands from 551 irreducible k-points. The sums over the Fermi surface are at 300 K, without spin–orbit coupling. The plasma frequency is Drude's, unscreened. All electrons are taken to have one mean free path λ, which isn't calculated. Correlations that make electrons heavier are left out."], "values": {"plasma_frequency_eV": 3.58, "rms_fermi_velocity_1e5_m_per_s": 4.06, "resistivity_times_mean_free_path_1e-16_ohm_m2": 16.4, "lowest_plasma_frequency_eV": 3.03, "highest_plasma_frequency_eV": 3.99, "resistivity_times_mean_free_path_along_best_axis_1e-16_ohm_m2": 13.5, "resistivity_times_mean_free_path_along_worst_axis_1e-16_ohm_m2": 23.0}, "structure": {"cell": {"a": 3.397, "b": 11.411, "c": 8.454}, "sites": [["Nb", "4c", 0, 0.0352, 0.25], ["Nb", "8f", 0, 0.3799, 0.049], ["C", "4a", 0, 0, 0], ["Sb", "4c", 0, 0.7396, 0.25]], "relaxed_in": "r²SCAN", "starting_structure": "a calculated one from the Open Quantum Materials Database"}, "ground_state": {"method": "r²SCAN", "program": "dft", "energy_above_hull_meV_per_atom": 64, "magnetic_order": "none"}, "notes_on_the_results": {"notes": ["The plasma frequency is 3.99 eV along a, 3.65 along c and 3.03 along b, with a root mean square of 3.58. On their own k-mesh, these sums have 0.49 states per eV and atom at the Fermi level.", "The resistivity times λ is 13.5 × 10⁻¹⁶ Ω m² along a, 15.4 along c and 23.0 along b, with a harmonic mean of 16.4."]}, "run_times": {"this_property": ["r²SCAN single point with band energies, 5 runs (10 atoms, 288 k-points): from 14 s (bands at 88 k-points) to 27 s (bands at 551 k-points) on 16 vCPUs (Intel Xeon), summing to 1.7 min.", "BoltzTraP2, band interpolation and Boltzmann transport, 3 runs (10 atoms, 6 bands): from 3 s (88 irreducible k-points) to 4 s (551 irreducible k-points) on 4 vCPUs (AMD EPYC), summing to 10 s.", "Together these used 28 vCPU-minutes."]}}